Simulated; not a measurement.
{"formula": "Bi6Cu3S10I", "space_group": "Pnma", "property": "the gap and the moments in a hybrid functional", "method": {"name": "a hybrid functional, starting from the crystal as relaxed in r²SCAN", "program": "dft", "settings": {"hybrid": "r2SCAN0"}, "run_in": "r²SCAN0", "as_run": ["The DFT code calculated the crystal as relaxed in r²SCAN, with no atom moved, in r²SCAN0, which has 25% exact exchange at every range, with the rest of exchange and correlation from r²SCAN."], "in_general": "Bands and any moments are made self-consistent in the hybrid from the ground state's magnetic order, with atoms held and without spin–orbit coupling. The less a crystal screens, the more exact exchange it needs. In our tests against 125 nonmagnetic solids' measured gaps, HSE06 was mostly nearer where PBE0 gave under 5 eV, which averaged 0.5 too wide. PBE0 was nearer above. Beyond 6.5 eV both fell short. The DFT code gives the levels and the moments, and our own scripts find the band edges among them.", "caveats": ["Spin–orbit coupling, which is left out, may narrow this gap. In our tests on 266 insulators with bismuth, pooled over methods from PBE and r²SCAN to hybrids and G₀W₀, it took 0.45 eV off the gap in the median, and up to 1.7."]}, "notes": ["The DFT code calculated the crystal as relaxed in r²SCAN, with no atom moved, in r²SCAN0, which has 25% exact exchange at every range, with the rest of exchange and correlation from r²SCAN."], "structure": {"cell": {"a": 17.615, "b": 4.001, "c": 27.487}, "sites": [["Bi", "4c", 0.0132, 0.25, 0.1483], ["Bi", "4c", 0.1341, 0.25, 0.7413], ["Bi", "4c", 0.2427, 0.25, 0.3441], ["Bi", "4c", 0.339, 0.25, 0.0744], ["Bi", "4c", 0.4013, 0.25, 0.507], ["Bi", "4c", 0.4547, 0.25, 0.9374], ["Cu", "4c", 0.0528, 0.25, 0.3124], ["Cu", "4c", 0.3178, 0.25, 0.6146], ["Cu", "4c", 0.3394, 0.25, 0.7505], ["S", "4c", 0.0311, 0.25, 0.9473], ["S", "4c", 0.0817, 0.25, 0.5121], ["S", "4c", 0.1341, 0.25, 0.0783], ["S", "4c", 0.1468, 0.25, 0.8365], ["S", "4c", 0.1955, 0.25, 0.6344], ["S", "4c", 0.2401, 0.25, 0.249], ["S", "4c", 0.3788, 0.25, 0.83], ["S", "4c", 0.4, 0.25, 0.6792], ["S", "4c", 0.4716, 0.25, 0.2516], ["S", "4c", 0.4775, 0.25, 0.1154], ["I", "4c", 0.2514, 0.25, 0.9545]], "relaxed_in": "r²SCAN", "starting_structure": "a measured one from the Crystallography Open Database"}, "values": {"band_gap_by_r²SCAN0_in_eV": 2.17}, "notes_on_the_results": {"notes": ["Band gap (r²SCAN0): 2.17 eV, direct, at Γ. Spin–orbit coupling, which is left out, may narrow this gap. In our tests on 266 insulators with bismuth, pooled over methods from PBE and r²SCAN to hybrids and G₀W₀, it took 0.45 eV off the gap in the median, and up to 1.7. r²SCAN's own gap is 0.77 eV, and direct."]}, "run_times": {"this_calculation": ["r²SCAN0 single point (80 atoms, 4 k-points): 1.7 min on 32 vCPUs (AMD EPYC)."]}}